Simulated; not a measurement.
{"formula": "SrMnO3", "space_group": "P6_3mc", "property": "magnetic ground state among collinear orders", "method": {"name": "r²SCAN+U (U = 1.7 eV on Mn)", "program": "dft", "known_error": "On oxides and halides with a U in our tests, it told rightly whether a magnet has a net moment or is an antiferromagnet in 158 of 184, missed measured ordered moments by 0.3 μB on average, and gave an order to 10 of 11 that really have none. Its competing phases and elements may have used any of our builds. Put on one zero, their energies agreed within 0.13 meV per atom in nine of ten, but about one magnetic run in fifty ended in another state."}, "notes": ["The moments are spins alone, and a site's is that within a sphere whose radius is about 0.4 of its atom's shortest bond.", "In our tests on oxides, the gap in r²SCAN with a U missed measured ones by 0.5 eV on average, and was about as often too wide as too narrow."], "caution": "Some of these results are doubtful; see the notes after them.", "values": {"magnetic_order": "antiferromagnetic", "kind_of_order_is_decided_in_this_method": true, "net_moment_μB_per_formula_unit": 0.0, "site_moments_μB": {"Mn": [2.52, -2.52]}, "list_of_orders": [{"order": "the ground state's order (spins opposed in all of the Mn–Mn pairs at 2.45 Å and 2/3 at 5.48 Å)", "energy_meV_per_magnetic_atom": -97}, {"order": "spins opposed in all of the Mn–Mn pairs at 2.45 Å and none at 5.48 Å", "energy_meV_per_magnetic_atom": -95}, {"order": "spins opposed in half of the Mn–Mn pairs at 2.45 Å and 2/3 at 5.48 Å", "energy_meV_per_magnetic_atom": -47}, {"order": "spins opposed in half of the Mn–Mn pairs at 2.45 Å and none at 5.48 Å", "energy_meV_per_magnetic_atom": -45}, {"order": "parallel spins", "energy_meV_per_magnetic_atom": 0}]}, "structure": {"cell": {"a": 5.479, "c": 4.846}, "sites": [["Sr", "2b", "1/3", "2/3", 0], ["Mn", "2a", 0, 0, 0.1644], ["O", "6c", 0.1536, 0.8464, 0.411]], "relaxed_in": "r²SCAN+U (U = 1.7 eV on Mn)", "starting_structure": "a calculated one from the Alexandria database"}, "ground_state": {"method": "r²SCAN+U", "program": "dft", "energy_above_hull_meV_per_atom": 49}, "notes_on_the_results": {"notes": ["By their coarse meshes of k-points, the list's energies can be several meV off.", "The crystal lies 49 meV per atom above another structure of this formula, one from the Materials Project in space group C222_1.", "Spins are opposed in all of the Mn–Mn pairs at 2.42 Å. The spins form alternating (102) layers, 2.2 Å apart.", "This is the lowest state found from seven collinear starts. The list's distances and energies, per Mn, are from rougher runs with fewer k-points, on the structure relaxed from parallel spins. With the two compared states relaxed and with the full k-points, this state lies 104 meV per Mn below parallel spins. The list leaves out further states, from −1.6 up."]}}